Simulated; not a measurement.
{"formula": "Nb3VO8", "space_group": "Cm", "property": "orbital make-up of the electronic states", "method": {"name": "r²SCAN+U (U = 1 eV on V), with Löwdin's projections of the states", "program": "our DFT code", "known_error": "In our tests on eleven compounds of Cr to Ni, VASP's U, which acts on other orbitals than our DFT code's, gave the d states 1 to 9 points more of the valence edge, in one made the lowest empty state another band's, and moved the d states' centre up by up to 0.4 eV and the anion's p down by up to 0.6 in the five where those were compared, while another choice of orbitals often changes a share by 10 to 60% of itself."}, "notes": ["Our DFT code projects the states on free atoms' orbitals, made orthogonal by Löwdin's method, and our own script averages over energy, so counts and shares are approximate.", "A shell's centre is the mean energy of the middle 80% of its filled states, over all its element's atoms, and its marks are the means around their 10% and 90% points. Its count includes its share of the bonds, so a formally empty shell has one too.", "What a shell has below the lowest energy that is counted, as in the 2s bands of N, O and F, is left out, so its count can be short.", "Energies are from the Fermi level, and states are counted down to −12 eV. A shell may have gaps between its marks, so its centre is a mean and needn't be a level. Weight in a distant band can pull a mark far out, and the centre too.", "The U lowers the filled states of the shell that it acts on and raises the empty ones, so these figures depend on its size.", "Densities of states are of both spins, and are converged to about 5%, except beside narrow peaks and in dips. Those at the Fermi level are averaged over about 0.1 eV, so beside a steep edge they take in its tail.", "The rest of the states lies in shells that aren't named, such as most elements' outer s, or in no orbital, as between the atoms. Most metals' empty p shells aren't projected on, so their neighbours' counts and shares take in part of that weight.", "The remaining notes are on the crystal's structure and ground state.", "r²SCAN+U can choose the wrong magnetic order, or give one to a crystal that really has none."], "caution": "The crystal's structure or ground state is in some doubt; see the notes after the results.", "values": {"filled_shells": {"Nb 4d": {"electrons_per_atom": 2.7, "centre_eV": -6.35, "lower_mark_eV": -8.3, "upper_mark_eV": -1.1}, "V 3d": {"electrons_per_atom": 3.3, "centre_eV": -1.95, "lower_mark_eV": -6.6, "upper_mark_eV": -0.4}, "O 2p": {"electrons_per_atom": 4.9, "centre_eV": -5.83, "lower_mark_eV": -8.0, "upper_mark_eV": -4.2}}, "states_at_the_fermi_level_per_eV_per_atom": 0.17, "mean_states_per_eV_per_atom_in_ranges_from_the_fermi_level": {"−1.5 to 0 eV": 0.22, "−0.3 to 0 eV": 0.2, "0 to 0.3 eV": 0.26, "0 to 1.5 eV": 0.43}, "shares_at_the_fermi_level_percent": {"Nb 4d": 62, "V 3d": 21, "O 2p": 14, "the rest": 3}, "states_at_the_fermi_level_per_eV_per_atom_of_its_element": {"Nb 4d": 0.43, "V 3d": 0.42, "O 2p": 0.036}}, "structure": {"cell": {"a": 12.444, "b": 3.979, "c": 6.74, "beta": 106.75}, "sites": [["Nb", "2a", 0, 0, 0], ["Nb", "2a", 0.1028, 0, 0.5874], ["Nb", "2a", 0.791, 0, 0.5633], ["V", "2a", 0.6941, 0, 0.9842], ["O", "2a", 0.0404, 0, 0.2999], ["O", "2a", 0.1501, 0, 0.9208], ["O", "2a", 0.2735, 0, 0.607], ["O", "2a", 0.5262, 0, 0.9958], ["O", "2a", 0.6324, 0, 0.6347], ["O", "2a", 0.7554, 0, 0.2881], ["O", "2a", 0.8448, 0, 0.9182], ["O", "2a", 0.9555, 0, 0.6456]], "relaxed_in": "r²SCAN+U (U = 1 eV on V)", "starting_structure": "a calculated one from the Alexandria database"}, "ground_state": {"method": "r²SCAN+U", "program": "our DFT code", "energy_above_hull_meV_per_atom": 54, "magnetic_order": "ferromagnetic"}, "notes_on_the_results": {"notes": ["Within 1.5 eV of the Fermi level the density of states, per eV and atom and averaged over about 0.1 eV, is highest (0.58) at the upper end of that range. Unaveraged, it is under 0.002, as in a gap or a very light band, from about −3.77 to −1.37 eV.", "The remaining notes are on the crystal's structure and ground state.", "The electrons with a U may settle in several states, and this is the lowest that a search found in this cell.", "The crystal comes out as a metal with its U, which suits insulators: a U favours moments, and an order of charges or orbitals that would open a gap can be missed."]}, "run_times": {"this_property": ["Our DFT code, r²SCAN+U single point with density of states (24 atoms, 180 k-points, 990-point k-mesh for the density of states, spin-polarised): 7.7 min on 16 vCPUs (AMD EPYC)."]}}